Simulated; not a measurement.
{"formula": "SrPdO(AsO4)", "space_group": "C2/c", "property": "relaxed structure and formation energy", "method": {"name": "r²SCAN", "program": "dft", "known_error": "On oxides and halides in our tests, it missed measured formation enthalpies by 0.07 eV per atom and volumes by 1% on average. Its competing phases and elements may have used one too. Put on one zero, their energies agreed within 0.13 meV per atom in nine of ten, but about one magnetic run in fifty ended in another state."}, "notes": ["A learned potential took the relaxation's first steps, and DFT finished it. No distortion of lower symmetry was looked for, except any that an order of spins or orbitals brings, so the crystal may be unstable against one.", "The hull is built from a list of measured and predicted phases of these elements, in the same method. Most of those were relaxed by a learned potential and then loosely by DFT, which in a few left the potential's cell as it was.", "In our tests the cohesive energies of 22 transition metals missed by 0.4 eV per atom on average, and a compound carries its elements' errors in proportion.", "A label such as O1 counts that element's sites, in the structure's order.", "Our list of phases has no other structure of this formula, so none was compared.", "r²SCAN can choose the wrong magnetic order, or give one to a crystal that really has none."], "caution": "Some of these results are doubtful; see the notes after them.", "structure": {"cell": {"a": 7.273, "b": 9.362, "c": 6.825, "beta": 103.35}, "sites": [["Sr", "4e", 0, 0.3621, 0.25], ["Pd", "4a", 0, 0, 0], ["As", "4e", 0, 0.7132, 0.25], ["O", "4e", 0, 0.0867, 0.25], ["O", "8f", 0.1273, 0.3931, 0.9282], ["O", "8f", 0.1362, 0.1792, 0.636]], "relaxed_in": "r²SCAN", "before_relaxation": {"source": "a calculated one from the Alexandria database", "space_group": "C2/c", "cell": {"a": 7.399, "b": 9.476, "c": 6.944, "beta": 103.63}, "sites": [["Sr", "4e", 0, 0.3615, 0.25], ["Pd", "4a", 0, 0, 0], ["As", "4e", 0, 0.7135, 0.25], ["O", "4e", 0, 0.0871, 0.25], ["O", "8f", 0.1253, 0.3943, 0.9302], ["O", "8f", 0.1373, 0.1788, 0.6364]]}}, "values": {"formation_energy_eV_per_atom": -1.656, "energy_above_hull_meV_per_atom": 71, "cohesive_energy_eV_per_atom": 4.53, "band_gap_eV": 0.06, "gap_is_direct": false, "least_direct_gap_eV": 0.24, "density_g_per_cm3": 5.13, "volume_Å3_per_atom": 14.13, "magnetic_order": "antiferromagnetic", "kind_of_order_is_decided_in_this_method": true, "net_moment_μB_per_formula_unit": 0.0, "dimensions_of_bonding": 3, "is_polar": false, "nearest_neighbours_Å": {"As–O": 1.68, "Pd–O": 1.89, "Sr–O": 2.58}, "neighbours": {"Sr": "9 O (7 at 2.58 to 2.66 and 2 at 3.11 Å)", "Pd": "4 O (2 at 1.89 and 2 at 2.06 Å) [PdO₄ square]", "As": "4 O (2 at 1.68 and 2 at 1.72 Å) [AsO₄ tetrahedron, angles 107 to 113°]", "O1": "2 Pd at 1.89 Å (129° apart) and 1 Sr at 2.58 Å", "O2": "1 As at 1.68 Å and 2 Sr at 2.59 and 2.66 Å", "O3": "1 As at 1.72 Å, 1 Pd at 2.06 Å (As–O–Pd 114°) and 2 Sr at 2.61 and 3.11 Å"}, "shortest_distances_of_other_pairs_Å": {"Sr–As": 3.29, "Pd–Pd": 3.41, "Sr–Pd": 3.79}, "lowest_mixture_of_other_formulas": [{"formula": "Sr3(AsO4)2", "space_group": "R-3m", "share_of_atoms": 0.406, "formation_energy_eV_per_atom": -2.519, "structure_is_from": "the Materials Project"}, {"formula": "Pd2O3", "space_group": "Cmmm", "share_of_atoms": 0.312, "formation_energy_eV_per_atom": -0.51, "structure_is_from": "OQMD"}, {"formula": "SrAs2O6", "space_group": "P6_3/mcm", "share_of_atoms": 0.281, "formation_energy_eV_per_atom": -1.934, "structure_is_from": "the Materials Project"}], "energy_above_that_mixture_meV_per_atom": 71}, "notes_on_the_results": {"notes": ["Through its 9 O, Sr shares edges with 4 Sr, 2 Pd and 3 As, and corners with 2 Pd and 2 As. Through its 4 O, Pd shares edges with 2 Sr, and corners with 2 Sr, 2 Pd (Pd–O–Pd 129°) and 2 As. Through its 4 O, As shares edges with 3 Sr, and corners with 2 Sr and 2 Pd.", "The formation energy is relative to fcc Sr (ferromagnetic in r²SCAN, unlike the real metal; the moments lower that metal by about 8 meV per Sr atom), fcc Pd (ferromagnetic in r²SCAN, unlike the real metal; the moments lower that metal by about 10 meV per Pd atom), black As (not its usual form) and O₂ molecules.", "The band gap is indirect, from the zone-boundary point k = (0.5, 0.5, 0) to the zone-boundary point k = (0.5, 0.5, −0.5). The least direct gap lies at a point near k = (0.44, 0.39, −0.47). Here k is in the reciprocal axes of the conventional cell.", "In r²SCAN, a gap as narrow as this crystal's is often half the real one, or less."]}, "run_times": {"relaxation_and_ground_state": ["The learned potential PET-MAD, first guess at the structure, which DFT may not use (16 atoms): 12 s on 4 vCPUs (Intel Xeon).", "r²SCAN single point, 2 runs (16 atoms): 16 s (128 k-points, light settings) and 18 s (45 k-points, spin-polarised) on 4 vCPUs (AMD EPYC).", "r²SCAN single point, 10 runs (spin-polarised): from 11 s (16 atoms, 128 k-points, light settings) to 51 s (16 atoms, 432 k-points) on 16 vCPUs (AMD EPYC), summing to 4.5 min.", "r²SCAN relaxation, 2 runs (16 atoms, 180 k-points, spin-polarised, 6 steps): 30 to 39 s each on 16 vCPUs (AMD EPYC).", "r²SCAN single point with band energies, 4 runs (16 atoms, 432 k-points, spin-polarised): from 60 s (bands at 60 k-points) to 77 s (bands at 538 k-points) on 16 vCPUs (AMD EPYC), summing to 4.4 min.", "Together these used 2.7 vCPU-hours."]}}